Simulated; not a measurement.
{"formula": "KIr4O8", "space_group": "I4/m", "property": "relaxed structure and formation energy", "method": {"name": "r²SCAN", "program": "Our DFT code, and our DFT code for spin–orbit coupling, in r²SCAN's locally collinear form", "known_error": "On oxides and halides in our tests, it missed measured formation enthalpies by 0.07 eV per atom and volumes by 1% on average. Its competing phases and elements may have used one too. Put on one zero, their energies agreed within 0.13 meV per atom in nine of ten, but about one magnetic run in fifty ended in another state."}, "notes": ["A learned potential took the relaxation's first steps, and DFT finished it. No distortion of lower symmetry was looked for, except any that an order of spins or orbitals brings, so the crystal may be unstable against one.", "The values with spin–orbit coupling rest on a further run, with no atom moved and the spins started along c. All the others leave it out. In our tests on six compounds, our DFT code and VASP differed by 0.01 eV per atom on average in the coupling's effect on the formation energy.", "The hull is built from a list of measured and predicted phases of these elements, in the same method. Most of those were relaxed by a learned potential and then loosely by DFT, which in a few left the potential's cell as it was.", "In our tests the cohesive energies of 22 transition metals missed by 0.4 eV per atom on average, and a compound carries its elements' errors in proportion.", "The states at the Fermi level are averaged over about 0.1 eV.", "A label such as O1 counts that element's sites, in the structure's order.", "The formation energy is relative to bcc K, fcc Ir and O₂ molecules.", "Without a U, r²SCAN can turn an insulating oxide or halide with moments into a metal.", "The magnetic orders were compared without spin–orbit coupling, which is strong on Ir, and can change which is lowest.", "r²SCAN can give a metal moments that are too large, or that the real one lacks, and can choose the wrong order."], "caution": "Some of these results are doubtful; see the notes after them.", "values": {"formation_energy_eV_per_atom": -1.005, "energy_above_hull_meV_per_atom": 15, "cohesive_energy_eV_per_atom": 5.01, "band_gap_eV": 0.0, "states_at_fermi_level_per_eV_per_atom": 0.31, "unenhanced_sommerfeld_coefficient_mJ_per_K2_per_mol_of_atoms": 0.73, "density_g_per_cm3": 9.8, "volume_Å3_per_atom": 12.2, "magnetic_order": "ferromagnetic", "kind_of_order_is_decided_in_this_method": false, "net_moment_μB_per_formula_unit": 3.0, "formation_energy_with_spin_orbit_eV_per_atom": -1.034, "band_gap_with_spin_orbit_eV": 0.0, "states_at_fermi_level_with_spin_orbit_per_eV_per_atom": 0.37, "dimensions_of_bonding": 3, "is_polar": false, "nearest_neighbours_Å": {"Ir–O": 1.95, "K–O": 2.97}, "neighbours": {"K": "12 O (8 at 2.97 and 4 at 3.46 Å) and 2 K at 3.18 Å", "Ir": "6 O at 1.95 to 2.06 Å [IrO₆ octahedron, angles 76 to 106°]", "O1": "3 Ir (1 at 1.95 and 2 at 1.99 Å) and 1 K at 3.46 Å", "O2": "3 Ir (1 at 2.04 and 2 at 2.06 Å) and 2 K at 2.97 Å"}, "shortest_distances_of_other_pairs_Å": {"Ir–Ir": 3.07, "K–Ir": 3.63}, "lowest_mixture_of_other_formulas": [{"formula": "IrO2", "space_group": "P4_2/mnm", "share_of_atoms": 0.519, "formation_energy_eV_per_atom": -0.949, "structure_is_from": "the Materials Project"}, {"formula": "K2Ir3O7", "space_group": "Pnma", "share_of_atoms": 0.462, "formation_energy_eV_per_atom": -1.144, "structure_is_by_analogy": true}, {"formula": "Ir", "share_of_atoms": 0.019}], "energy_above_that_mixture_meV_per_atom": 15}, "measured": ["Measured at 110 K: a = 10.049 Å and c = 3.150 Å (Talanov et al., Inorganic Chemistry, 2014; COD 4338122). The relaxed volume is 0.3% smaller. In the measured cell, the relaxed fractional coordinates put every atom within 0.05 Å of its measured place.", "Measured: volume 12.23 Å³/atom (110 K, diffraction)."], "structure": {"cell": {"a": 9.981, "c": 3.183}, "sites": [["K", "2a", 0, 0, 0], ["Ir", "8h", 0.1473, 0.3321, 0], ["O", "8h", 0.0481, 0.657, 0], ["O", "8h", 0.299, 0.6508, 0]], "relaxed_in": "r²SCAN", "before_relaxation": {"source": "a measured one from the Crystallography Open Database", "space_group": "I4/m", "cell": {"a": 10.049, "c": 3.15}, "sites": [["K", "2a", 0, 0, 0], ["Ir", "8h", 0.1489, 0.3336, 0], ["O", "8h", 0.0451, 0.6598, 0], ["O", "8h", 0.2968, 0.6516, 0]]}}, "notes_on_the_results": {"notes": ["Another structure of this formula, one from the Materials Project in space group C2/m, lies 25 meV per atom above the crystal.", "The relaxed crystal is itself among the listed phases, one from the Materials Project, and the Materials Project or the COD lists a sample in its space group.", "The magnetic order is undecided, since the lowest states are too close to rank with confidence.", "Spin–orbit coupling takes its largest spin moment from 0.34 to 0.17 μB.", "The run with the coupling was started afresh, and also from larger moments. The starts ended within 0.1 meV per atom of each other, and the first is given.", "With spin–orbit coupling, Ir's spin density can point many ways within each atom, and r²SCAN has no unique form for that. The run with it takes the locally collinear form, which follows the spin's direction at each point. The gap and Ir's spin can depend strongly on that choice, and on the code. The projected form, which is our DFT code's default and takes only the spin along one axis, tends to give narrower gaps, and the multicollinear form wider ones. None is known to be the most accurate. We haven't tested this form's energies or densities of states against another code."]}, "run_times": {"relaxation_and_ground_state": ["Our DFT code, r²SCAN single point, 3 runs (13 atoms): from 12 s (81 k-points, spin-polarised) to 23 s (192 k-points, spin-polarised, light settings) on 4 vCPUs (AMD EPYC), summing to 47 s.", "Our DFT code, r²SCAN single point, 10 runs (spin-polarised): from 10 s (26 atoms, 96 k-points, light settings) to 46 s (26 atoms, 324 k-points) on 16 vCPUs, summing to 3.5 min.", "Our DFT code, r²SCAN relaxation, 5 runs (spin-polarised): from 19 s (13 atoms, 324 k-points, 6 steps) to 40 s (13 atoms, 300 k-points, 6 steps) on 16 vCPUs (AMD EPYC), summing to 2.8 min.", "Our DFT code, r²SCAN relaxation, 3 runs (13 atoms, spin-polarised): from 2.3 min (648 k-points, 2 steps) to 4.4 min (324 k-points, 5 steps) on 16 vCPUs (AMD EPYC), summing to 10 min.", "Our DFT code, r²SCAN single point with band energies, 2 runs (13 atoms, 648 k-points, spin-polarised): 15 s (bands at 6 k-points) and 29 s (bands at 214 k-points) on 16 vCPUs (AMD EPYC).", "Our DFT code, r²SCAN single point (13 atoms, 135 k-points, with the density of states on a finer mesh, spin-polarised): 1.9 min on 4 vCPUs (Intel Xeon).", "Our DFT code, r²SCAN+SOC single point, 2 runs (13 atoms, 135 k-points, with the density of states on a finer mesh): 9.2 to 10 min each on 4 vCPUs (Intel Xeon).", "Together these used 6.1 vCPU-hours."]}}